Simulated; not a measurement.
{"formula": "MgCd2ZnO4", "space_group": "Imma", "property": "point defect", "of": {"defect": "Ho on Cd's site", "site": ["Cd", "4d", 0.25, 0.25, 0.75]}, "method": {"name": "r²SCAN supercell at one k-point, searched from several starting structures in PBEsol, corrected for its size, and set against HSE06's band edges, with the 4f electrons of Ho held in the core, as many as Ho³⁺ has", "program": "VASP 6.6.1, with our DFT code for the band edges and the permittivity, and pydefect 0.10.1 for the correction", "known_error": "This sort of defect wasn't checked systematically, but donors' levels deeper than 0.1 eV were 0.4 eV from measured ones on average, and anion vacancies' 0.6 eV; any level at which the 4f shell of Ho gains or loses an electron is missing, and so is any charge that needs one; formation energies were 0.5 eV off for Schottky and Frenkel pairs, nearly all in halides, and a like calculation of neutral oxygen vacancies was 0.8 eV off."}, "notes": ["Charges from +1 to −1 were calculated, in a supercell of 96 atoms whose images lie 11.0 Å apart. There, at one mean-value k-point, away from Γ, VASP relaxed eleven defect structures with PBEsol, and then, with r²SCAN, the best at each charge that the defect held. A relaxation stops, often at its first step in the second functional, once it is predicted to gain under 4 meV more in the first or 8 meV in the second, and that gain is counted. One that runs out of steps may have up to 50 meV left. The size correction (after Kumagai and Oba) uses a static permittivity of 17.7 to 18.5 by axis. Of two sites it is on the one that is lowest at a charge of +1, by 0.06 eV in PBEsol. Its other charges were started only there, and on another site its levels may differ.", "Only the nearest neighbours are listed, so longer bonds may be left out.", "The remaining notes are on the crystal's structure and ground state.", "The gap of an oxide of Zn, Cd, In or tetravalent Sn in r²SCAN is often half the real one."], "caution": "Some of these results are doubtful; see the notes after them.", "values": {"host_band_gap_eV": 1.92, "stable_charges": [1, 0], "further_charges_may_be_stable": true, "transition_levels": [{"charges": "+1/0", "above_valence_band_eV": 1.92, "below_conduction_band_eV": 0.01, "kind": "shallow donor"}], "formation_energy_with_fermi_level_at_valence_band_top_eV": {"+1": -1.7, "0": 0.21}, "formation_energy_with_fermi_level_in_mid_gap_eV": -0.74, "growth_for_these_energies": {"favours_the_defect": "most", "chemical_potentials_from_elements_at_0_K_eV": {"Ho": -6.09, "Cd": 0.0}, "in_equilibrium_with": ["the phases into which the crystal would decompose, in its place", "elemental Cd", "solid CdO from the Materials Project", "solid Ho₂O₃ from the Materials Project"]}}, "structure": {"cell": {"a": 6.327, "b": 6.345, "c": 8.975}, "sites": [["Mg", "4c", 0.25, 0.25, 0.25], ["Cd", "4a", 0, 0, 0], ["Cd", "4d", 0.25, 0.25, 0.75], ["Zn", "4b", 0, 0, 0.5], ["O", "8h", 0, 0.0206, 0.2577], ["O", "8i", 0.2314, 0.25, 0.4894]], "relaxed_in": "r²SCAN", "starting_structure": "a calculated one from the Alexandria database"}, "ground_state": {"method": "r²SCAN", "program": "our DFT code", "energy_above_hull_meV_per_atom": 77, "magnetic_order": "none"}, "notes_on_the_results": {"notes": ["Aligned by the mean electrostatic potential, HSE06's valence-band top lies 0.81 eV below r²SCAN's, and its conduction-band bottom 0.15 eV above r²SCAN's, whose gap is 0.96 eV with the supercell's settings. Unless it is said below, a deep level stays put while those edges move, so its depth changes by that edge's shift.", "The level (+1/0) is shallow: no deeper state of its electron was found by a search that began in PBEsol, and a hydrogen-like model with a calculated band mass of 0.21 free-electron masses binds it by under 0.01 eV.", "At a charge of +1, it has 6 O at 2.26 to 2.29 Å, where Cd had 6 O at 2.34 Å.", "These energies put the crystal 77 meV per atom above its competing phases of other formulas, so it is taken as level with them, which narrows the chemical potentials' range or fixes them.", "The 4f electrons of Ho are held in the core, so any band edge, level or trapping that they would bring is left out. At a charge of −1 the extra electrons spread widely from each of the search's usual starting structures that settled in PBEsol, whose conduction band lies too low. So four distorted starting structures were relaxed again at a k-point where that band lies 0.98 eV higher. None gave a settled structure with those electrons localised in the gap. A DX centre isn't ruled out.", "O₂ is taken as no richer than at 1000 K and 1 bar, and all else is at 0 K. With the Fermi level less than 1.70 eV above the valence-band top its energy is below zero, so it would form until it had pushed the Fermi level back. No growth is in equilibrium with so unstable a crystal. Its own atoms' chemical potentials are on average 0.08 eV higher than those that are used, and one element's may be many times that, which would shift the formation energies, but not the levels."]}, "run_times": {"this_property": ["Our DFT code, r²SCAN single point (16 atoms, 4×4×4 k-mesh): 14 s on 4 vCPUs (Intel Xeon Platinum 8488C).", "Our DFT code, HSE06 single point with band energies, 2 runs (16 atoms, 75 k-points): 45 s (bands at 3 k-points) and 59 s (bands at 1 k-point) on 16 vCPUs (AMD EPYC).", "Our DFT code, r²SCAN single point with band energies (16 atoms, 5×5×5 k-mesh, bands at 4 k-points): 6 s on 16 vCPUs (AMD EPYC).", "Our DFT code, r²SCAN DFPT Γ-point phonons, permittivity and Born charges with their ground state (16 atoms, 5×5×5 k-mesh, 7×7×7 k-mesh for the density and further k-points of its own for the field's response): 96 s on 16 vCPUs (AMD EPYC).", "pydefect, finite-size charge corrections, 10 runs: 2 s each on 4 vCPUs, summing to 20 s.", "Its runs, timed or not, include those on the perfect crystal, and any on an element, but not those behind its hull of competing phases."]}}